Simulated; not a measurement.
{"formula": "Ca2Zr7O16", "space_group": "R-3", "property": "surface energy and band edges", "of": {"face": "(0 1 -1 2)", "termination": "O, with O at 0.82 Å, O at 1.02 Å, Zr at 1.21 Å and Ca at 1.55 Å beneath it as cut"}, "method": {"name": "r²SCAN on a slab, with HSE06 for the band edges that are marked so", "program": "dft", "known_error": "In our tests on ten faces, ionisation energies were on average 0.4 eV off in HSE06 and 0.8 in r²SCAN, and up to 1.1 and 1.7 too low (MgO), and seven faces' affinities 0.3 and 0.4 eV off on average, and up to 0.9 and 1.2; the surface energy is untested."}, "notes": ["The band edges are the crystal's own, and leave out the face's states in the gap.", "The cut isn't flat, but goes round some atoms.", "The cut breaks 13.1 Zr–O (2.07 to 2.30 Å) and 9.8 Ca–O (2.49 to 2.51 Å) bonds per nm², for the two new faces together.", "The slab is bare and stoichiometric. A learned potential (PET-OMat) chose its cut and starting positions, from which r²SCAN relaxed it, with its middle held. A reconstruction may have been missed.", "The remaining notes are on the crystal's structure and ground state.", "The gap in r²SCAN is typically 20 to 30% too narrow, by our tests."], "structure": {"cell": {"a": 6.368, "c": 26.512}, "sites": [["Ca", "6c", 0, 0, 0.3331], ["Zr", "3a", 0, 0, 0], ["Zr", "18f", 0.001, 0.3734, 0.8862], ["O", "6c", 0, 0, 0.2386], ["O", "6c", 0, 0, 0.425], ["O", "18f", 0.0086, 0.2903, 0.9599], ["O", "18f", 0.0142, 0.2906, 0.1361]], "relaxed_in": "r²SCAN", "starting_structure": "a guess, made by putting other elements into another crystal's structure, and relaxing or resizing it with learned potentials", "slab": {"atoms": 100, "thickness_A": 20.4, "surface_cell": {"a": 6.37, "b": 9.57, "gamma": 90.0}}}, "values": {"surface_energy_J_per_m2": 1.6, "ionisation_energy_eV": 7.36, "electron_affinity_eV": 2.93, "ionisation_energy_hse06_eV": 8.12, "electron_affinity_hse06_eV": 2.63, "gap_at_face_eV": 3.84, "filled_surface_states_above_valence_top_eV": 0.59, "tensile_surface_stress_averaged_over_directions_N_per_m": 1.4, "outer_atoms_move_out_from_slab_middle_A": {"O": -0.14}}, "ground_state": {"method": "r²SCAN", "program": "dft", "energy_above_hull_meV_per_atom": 0, "magnetic_order": "none"}, "notes_on_the_results": {"notes": ["Another cut of this face gives 1.54 J/m²."]}, "run_times": {"this_property": ["The learned potential PET-OMat, first guess at the structure, which DFT may not use (25 atoms): 8 s on 4 vCPUs (Intel Xeon).", "The learned potential PET-OMat, screening and relaxations of candidate slabs, 4 runs: from 64 s (at most 128 atoms, 1 face) to 7.4 min (at most 128 atoms, 13 faces) on 16 vCPUs, summing to 13 min.", "r²SCAN relaxation in a fixed cell, 8 runs (cell with vacuum): from 15 s (75 atoms, 9 k-points, 2 steps) to 84 s (150 atoms, 4 k-points, 6 steps) on 16 vCPUs (AMD EPYC), summing to 6.3 min.", "r²SCAN single point, 12 runs: from 11 s (50 atoms, 16 k-points, cell with vacuum) to 72 s (150 atoms, 6 k-points, cell with vacuum) on 16 vCPUs (AMD EPYC), summing to 6.4 min.", "r²SCAN single point, 3 runs: from 19 s (50 atoms, 4 k-points, cell with vacuum) to 28 s (25 atoms, 60 k-points) on 4 vCPUs (AMD EPYC), summing to 70 s.", "r²SCAN single point with band energies, 4 runs (cell with vacuum): from 28 s (75 atoms, 16 k-points, bands at 8 k-points) to 2.6 min (150 atoms, 6 k-points, bands at 14 k-points) on 16 vCPUs (AMD EPYC), summing to 6.4 min.", "r²SCAN single point with band energies (25 atoms, 25 k-points, bands at 1 k-point): 11 s on 4 vCPUs (AMD EPYC).", "HSE06 single point with band energies (25 atoms, 25 k-points, bands at 2 k-points): 26 s on 16 vCPUs (AMD EPYC).", "HSE06 single point, 4 runs (4 k-points, cell with vacuum): from 31 s (50 atoms) to 3.1 min (100 atoms) on 16 vCPUs (AMD EPYC), summing to 6.7 min.", "Together these used 10 vCPU-hours.", "These runs were for 4 cuts of its faces together."]}}